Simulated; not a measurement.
{"subject": "A step of wet etching: the Ge–Ge bond of GeH(GeH₃)₂–GeH₃, attacked in water by H₂O₂ with HCl, as an oxidant, with 3 further water molecules", "context": "The cluster is a free molecule that stands for one site of germanium, with no lattice to hold it. The etchant is met in the SC-2 clean. Clusters and etchants are crossed systematically, so this needn't be a workable etch, and one step's rate isn't a film's etch rate.", "cluster_smiles": "[GeH3][GeH:1]([GeH3])[GeH3:2]", "etchant_smiles": "[OH:3][OH:4].Cl", "numbered_atoms": "1 is the centre, 2 leaves it, and 3 or an atom like it attacks, and parts from 4. Protons on N, O, S and halogens are free to move, so the names are of the starting forms.", "total_charge": 0, "method": {"search": "A learned potential (OrbMol-v2), with a correction for the solvent that we fitted to DFT, searched at random for the complexes, intermediates and saddles, with protons passing directly or by way of the other molecules. It kept only paths on which the named etchant breaks the named bond, though a water may bind the centre too, and which leave the cluster's other bonds whole. So an attack by another of the molecules, on another bond or on a capping group may be faster. Most of that search ran on a quicker network that we taught to copy the potential, which then refined the lowest. A further search sought only a 1,2-shift, in which the oxidant's O binds one end of the bond, and the other end moves on to it as the oxidant splits. All structures are closed shells, so no path by way of radicals, or of the solid's own electrons and holes, was searched.", "structures_and_vibrations": "B3LYP-D4 in PySCF, in a C-PCM continuum of water with SMD's radii (but at least 2 Å for metals), then converged the lowest candidates, followed each saddle downhill to both its ends by relaxations in short steps, and gave the vibrations, by differences of its forces. Its basis is def2-SVP on H to F, and def2-TZVP on heavier atoms without the main groups' f functions, with diffuse functions on N, chalcogens and halogens. Every structure, vibration and energy here is from DFT or beyond. ", "energies": "Final energies are single points by PySCF, in the def2-TZVPD basis with density fitting, in SMD's continuum of water at 25 °C, with SMD18's radii for Br and I and at least 2 Å for each metal. Elements past Kr have def2's scalar-relativistic core potentials, and there is no other relativity, no spin–orbit coupling and no counterpoise correction. The second continuum is C-PCM, with 1.2 times the van der Waals radii (1.32 Å for H, and at least 2.4 Å for metals) and no surface tensions. The values in a vacuum are on the same structures. There most ions with two or more negative charges don't bind their last electrons, which only the basis holds in. CCSD(T) is a composite estimate of its basis limit in a vacuum, with ωB97M-V's solvation energy added: Hartree–Fock in quadruple zeta, MP2's correlation extrapolated from triple and quadruple zeta (both by PySCF), and Psi4's DLPNO-CCSD(T) less its local MP2 in triple zeta, with its normal cut-offs, but for a tight one on pairs and looser ones on triples. The bases are jun-cc-pV(n+d)Z for H, B to F and Al to Cl, cc-pwCVnZ for the d block, and aug-cc-pwCVnZ less its highest diffuse shell for the heavier p block, with core potentials from Cu on. The d block's outer cores and the heavier p block's d shells are correlated, and other cores are frozen. On 14 small reactions of ours, the local approximation was 0.014 eV (0.6% of their mean size) from canonical CCSD(T) on average, and at most 0.04 eV (3%), and bound every complex a little too weakly.", "charges_and_bond_orders": "Charges, Wiberg's bond orders (both in intrinsic atomic orbitals) and frontier levels are ωB97M-V's in SMD. Atoms are numbered by their lines in that point's own structure, and angles are in degrees.", "free_energies": "A free energy adds to each method's energy the zero-point and thermal terms of a rigid rotor and harmonic oscillator, with Grimme's free-rotor entropy for soft modes, at 1 mol/L. Each state is the lowest arrangement that was found for it, with no symmetry number or entropy of conformers, so values are for one bond. Changes of conformer and of hydrogen bonds, the moves of protons away from an intermediate's centre or within the reactants' and products' complexes, and a metal's uptake of water are all taken to be fast.", "barriers_and_rates": "The barrier is the largest rise in free energy along the path, from the separate reactants, their complex, or any intermediate that is reached before that rise's top. B3LYP-D4, with estimated thermal terms, judges which minima off the path are so reached. But where such a minimum seemed deep enough to raise the barrier, and its way in lay within about 30 kJ/mol of that top, ωB97M-V at 25 °C settles it for all methods. Every method's barrier is along the path that is lowest by ωB97M-V, which needn't be its own lowest. Rates are Eyring's, with no tunnelling or recrossing. The continuum is that of pure water at 25 °C at every temperature, which is a rough stand-in for a hot or concentrated bath, and its own entropy is counted in the energy. Bringing molecules together costs a gas's entropy here, so a barrier from the separate reactants probably grows too fast with temperature, by roughly 15 kJ/mol in 100 K, and these rates give no reliable activation energy."}, "known_errors": "These calculations missed their check against measurements, in every method. On 31 measured rates of molecules in water, ωB97M-V's barriers are 13 kJ/mol (17%) off on average, which is over a hundredfold in rate. It orders 49 of 53 clearly different pairs of molecules' rates rightly, but its differences are about as far off as the measured ones are large. Against 19 etch rates of Si, Ge and their compounds, each taken as one site's barrier, it's 27 kJ/mol (30%) off, and orders only 16 of 21 clear pairs rightly, so it doesn't predict selectivities. Its 22 activation energies are 30 kJ/mol (51%) too low on average. No molecule tested an oxidation, fluoride's attack on Si, or any bond of Si or Ge but Si–O, and nothing tested HfO₂, ZrO₂, a low-k film or any III–V compound but AlN. For bonds of Ge, ωB97M-V rightly makes SiGe slower than Si in TMAH, but with a barrier 40 kJ/mol (46%) too high. That of Ge in H₂O₂ is 57 (83%) too high, which wrongly makes it slower than Si there, though it really etches far faster. In our oxidations by peroxides, ωB97M-V is on average 14 kJ/mol (about 12% of the barrier) above CCSD(T) at 100 highest saddles whose O–O is over 1.7 Å, by up to 49, but on average level with it at 292 shorter ones. So a barrier with a long O–O is probably too high, and its choice between two mechanisms with unlike O–O lengths is unreliable. The products' complex is the lowest oxidised form that was found, which may lie further steps beyond the last saddle. In our own tests, three new searches in place of the one, with an earlier and less thorough way of following them up, moved 102 barriers by 4 kJ/mol (6%) on average, 13 of them by over 10, and by at most 26. Converging and vibrating the structures again in a triple-zeta basis on every atom moved 21 smaller cases' barriers by 1.2 kJ/mol (1.4%) on average, and by at most 4. The forces leave out the grid's response. Adding it, on a finer grid, moved 34 structures' free energies by 0.3 kJ/mol on average (0.4% of a typical barrier), and by at most 3.", "separate_reactants": {"about": "The zero of every level is the cluster alone at 1 mol/L, and the etchant together with its waters at 1 mol/L, each in the continuum. That leaves out the coming together of Cl⁻, H₃O⁺ and H₂O₂ from a dilute bath, whose free energy is +42 kJ/mol by ωB97M-V at 1 mol/L, from three waters round each.", "cluster": {"centre": "Ge2", "centre's_charge": 0.02, "centre's_neighbours": [{"atoms": "Ge2–Ge4", "group": "GeH₃, which leaves", "length_ang": 2.438, "bond_order": 0.99, "charge": 0.28}, {"atoms": "Ge2–Ge1", "group": "GeH₃", "length_ang": 2.437, "bond_order": 0.99, "charge": 0.28, "angle_from_the_leaving_atom": 110}, {"atoms": "Ge2–Ge3", "group": "GeH₃", "length_ang": 2.438, "bond_order": 0.99, "charge": 0.28, "angle_from_the_leaving_atom": 110}, {"atoms": "Ge2–H8", "group": "H", "length_ang": 1.548, "bond_order": 0.96, "charge": -0.07, "angle_from_the_leaving_atom": 109}], "highest_filled_eV": -9.278, "lowest_empty_eV": 1.232}, "etchant_with_its_waters": {"molecules": "H₂O₂ + Cl⁻ + H₃O⁺ + 2 H₂O", "highest_filled_eV": -9.955}}, "mechanism": "oxidation in one step", "lowest_path_found": [{"point": "the reactants' complex", "molecules": "Ge₄H₁₀ + H₂O₂ + Cl⁻ + H₃O⁺ + 2 H₂O", "free_energy_at_25_C_kJ_per_mol": {"ωB97M-V": 29.3, "PBE0-D3(BJ)": 26.2, "r²SCAN-D4": 30.6, "LC-ωPBE-D3(BJ)": 25.9, "ωB97M-V in C-PCM": 51.9}, "energy_without_thermal_terms_by_ωB97M-V_kJ_per_mol": -25.2, "centre": "Ge2", "centre's_charge": 0.01, "centre's_neighbours": [{"atoms": "Ge2–Ge4", "group": "GeH₃, which leaves", "length_ang": 2.438, "bond_order": 0.99, "charge": 0.28}, {"atoms": "Ge2–Ge1", "group": "GeH₃", "length_ang": 2.438, "bond_order": 0.99, "charge": 0.28, "angle_from_the_leaving_atom": 110}, {"atoms": "Ge2–Ge3", "group": "GeH₃", "length_ang": 2.437, "bond_order": 0.99, "charge": 0.29, "angle_from_the_leaving_atom": 111}, {"atoms": "Ge2–H14", "group": "H", "length_ang": 1.553, "bond_order": 0.94, "charge": -0.08, "angle_from_the_leaving_atom": 108}]}, {"point": "saddle 1", "what": "Between the two ends of its descents, Ge2–O6 forms, Ge4–O6 forms, Ge2–Ge4 breaks, O5–O6 breaks and H25 moves from O8 to O5.", "unstable_mode_per_cm": "550i", "that_mode_mostly_changes": ["O5–O6", "Ge2–O6", "Ge4–O6"], "free_energy_at_25_C_kJ_per_mol": {"ωB97M-V": 150.8, "PBE0-D3(BJ)": 131.9, "r²SCAN-D4": 95.7, "LC-ωPBE-D3(BJ)": 179.0, "ωB97M-V in C-PCM": 157.0}, "energy_without_thermal_terms_by_ωB97M-V_kJ_per_mol": 99.7, "centre": "Ge2", "centre's_charge": 0.09, "centre's_neighbours": [{"atoms": "Ge2–Ge4", "group": "GeH₃(O), which leaves", "length_ang": 2.566, "bond_order": 0.76, "charge": 0.37}, {"atoms": "Ge2–Ge1", "group": "GeH₃", "length_ang": 2.439, "bond_order": 0.98, "charge": 0.3, "angle_from_the_leaving_atom": 125}, {"atoms": "Ge2–Ge3", "group": "GeH₃", "length_ang": 2.474, "bond_order": 0.92, "charge": 0.27, "angle_from_the_leaving_atom": 94}, {"atoms": "Ge2–O6", "group": "OH(Ge)(O)", "length_ang": 2.463, "bond_order": 0.2, "charge": -0.37, "hydrogen_bonds_accepted": 0, "angle_from_the_leaving_atom": 60}, {"atoms": "Ge2–H14", "group": "H", "length_ang": 1.542, "bond_order": 0.96, "charge": -0.06, "angle_from_the_leaving_atom": 110}], "other_changing_bonds": [{"atoms": "Ge4–O6", "length_ang": 2.534, "bond_order": 0.17}, {"atoms": "O5–O6", "length_ang": 1.731, "bond_order": 0.69}, {"atoms": "O5–H25", "length_ang": 1.032, "bond_order": 0.64}, {"atoms": "O8–H25", "length_ang": 1.535, "bond_order": 0.19}]}, {"point": "the products' complex", "molecules": "Ge₄H₁₀O + Cl⁻ + H₃O⁺ + 3 H₂O", "free_energy_at_25_C_kJ_per_mol": {"ωB97M-V": -337.1, "PBE0-D3(BJ)": -323.2, "r²SCAN-D4": -330.3, "LC-ωPBE-D3(BJ)": -337.2, "ωB97M-V in C-PCM": -314.1}, "energy_without_thermal_terms_by_ωB97M-V_kJ_per_mol": -391.4, "centre": "Ge2", "centre's_charge": 0.54, "centre's_neighbours": [{"atoms": "Ge2–Ge4", "group": "GeH₃(O), which leaves", "length_ang": 3.249, "bond_order": 0, "charge": 0.81}, {"atoms": "Ge2–Ge1", "group": "GeH₃", "length_ang": 2.439, "bond_order": 0.97, "charge": 0.28}, {"atoms": "Ge2–Ge3", "group": "GeH₃", "length_ang": 2.442, "bond_order": 0.97, "charge": 0.27}, {"atoms": "Ge2–O5", "group": "O(Ge)", "length_ang": 1.863, "bond_order": 0.68, "charge": -0.86, "hydrogen_bonds_accepted": 2}, {"atoms": "Ge2–H14", "group": "H", "length_ang": 1.547, "bond_order": 0.94, "charge": -0.08}], "imaginary_modes_counted_as_real_per_cm": ["18i"]}], "barrier": {"at_25_C_kJ_per_mol": {"ωB97M-V": 150.8, "PBE0-D3(BJ)": 131.9, "r²SCAN-D4": 95.7, "LC-ωPBE-D3(BJ)": 179.0, "ωB97M-V in C-PCM": 157.0}, "range_over_the_methods_kJ_per_mol": 83.3, "that_range_as_percent_of_ωB97M-V's_barrier": 55, "by_ωB97M-V_it_runs": "from the separate reactants to saddle 1", "its_parts_by_ωB97M-V_kJ_per_mol": {"energy_in_a_vacuum": 86.4, "the_continuum": 13.3, "zero_point_energy": -1.9, "thermal_enthalpy": 2.5, "minus_T_times_entropy": 50.6}, "the_same_rise_by_the_structures'_B3LYP-D4_kJ_per_mol": 122.8}, "rates": [{"celsius": 25, "barrier_by_ωB97M-V_kJ_per_mol": 150.8, "log10_of_the_rate_per_second_with_1_mol_per_L_of_etchant_with_its_parts_together": {"ωB97M-V": -13.6, "PBE0-D3(BJ)": -10.3, "r²SCAN-D4": -4.0, "LC-ωPBE-D3(BJ)": -18.6, "ωB97M-V in C-PCM": -14.7}}, {"celsius": 80, "barrier_by_ωB97M-V_kJ_per_mol": 160.4, "log10_of_the_rate_per_second_with_1_mol_per_L_of_etchant_with_its_parts_together": {"ωB97M-V": -10.9, "PBE0-D3(BJ)": -8.1, "r²SCAN-D4": -2.7, "LC-ωPBE-D3(BJ)": -15.0, "ωB97M-V in C-PCM": -11.8}}], "net_reaction": {"about": "That bond's reaction with the neutral reagent, between separate molecules in the continuum with no explicit water, each at 1 mol/L but for water, which is pure. The path's own products may differ from these, as by taking up water. Against eight measured equilibria, ωB97M-V's net reactions are 28 kJ/mol (109%) too favourable for the four in which HF replaces a borate's OH, and 6 (47%) off on average for the rest.", "smiles": "OO + [GeH3][GeH]([GeH3])[GeH3] >> O + [GeH3][O][GeH]([GeH3])[GeH3]", "free_energy_at_25_C_kJ_per_mol": {"ωB97M-V": -335.4, "PBE0-D3(BJ)": -319.1, "r²SCAN-D4": -328.9, "LC-ωPBE-D3(BJ)": -333.2, "CCSD(T)": -340.9, "ωB97M-V in C-PCM": -328.4}, "energy_without_thermal_terms_by_ωB97M-V_kJ_per_mol": -348.7}, "starts_in_the_search": 14653, "series": ["Ge–GeH₃, with H or GeH₃ on the centre, in which what changes is the number of GeH₃ groups on the centre", "GeH–GeH₃, with SiH₃ or GeH₃ on the centre, in which what changes is the number of GeH₃ groups on the centre", "MH with three M′H₃ groups, one of which leaves, in which what changes is the elements M and M′", "GeH(GeH₃)₂–GeH₃ with each etchant"], "structures_ang": {"the separate cluster": ["Ge -1.952 -0.707 1.010", "Ge -0.328 0.468 -0.377", "Ge 1.312 1.591 1.034", "Ge 0.790 -1.099 -1.873", "H -2.678 0.264 1.966", "H -1.239 -1.776 1.866", "H -3.017 -1.417 0.147", "H -1.069 1.530 -1.226", "H 0.633 2.601 1.985", "H 2.067 0.556 1.895", "H 2.350 2.356 0.183", "H 1.827 -0.380 -2.762", "H 1.528 -2.177 -1.052", "H -0.224 -1.810 -2.795"], "the reactants' complex": ["Ge 1.835 2.254 0.739", "Ge 0.959 0.041 1.267", "Ge 1.176 -0.429 3.649", "Ge 2.091 -1.661 -0.061", "O -1.941 2.394 0.046", "O -1.974 2.396 -1.391", "Cl -4.176 0.398 -2.061", "O -1.474 -2.665 -0.276", "O -0.041 0.730 -2.465", "O -1.684 -1.203 -2.380", "H 3.331 2.325 1.112", "H 1.088 3.351 1.527", "H 1.701 2.561 -0.768", "H -0.553 0.016 0.910", "H 0.439 0.634 4.492", "H 0.589 -1.814 3.994", "H 2.665 -0.420 4.054", "H 1.560 -3.073 0.266", "H 1.895 -1.411 -1.572", "H 3.605 -1.635 0.240", "H -2.567 -0.708 -2.285", "H -2.751 1.800 -1.602", "H -0.689 -3.237 -0.306", "H -1.377 1.624 0.257", "H -1.326 -2.088 0.492", "H -0.949 -0.470 -2.396", "H 0.735 0.638 -1.889", "H -1.567 -1.781 -1.540", "H -0.598 1.431 -2.051"], "saddle 1": ["Ge 1.639 -2.042 0.137", "Ge 1.411 -0.145 1.652", "Ge 3.687 0.287 2.521", "Ge 1.016 2.289 0.943", "O -2.429 0.212 0.410", "O -0.733 0.486 0.618", "Cl -2.653 -0.865 -3.534", "O -2.552 -2.108 -0.674", "O -0.191 0.268 -1.956", "O -3.118 1.592 -1.646", "H 2.616 -3.060 0.761", "H 2.214 -1.578 -1.216", "H 0.290 -2.745 -0.110", "H 0.524 -0.491 2.866", "H 4.622 0.661 1.354", "H 3.667 1.448 3.537", "H 4.223 -0.987 3.213", "H 0.069 2.919 1.976", "H 0.605 2.621 -0.496", "H 2.450 2.838 1.160", "H -4.050 1.859 -1.604", "H -0.498 0.369 -0.370", "H -2.593 -1.841 -1.627", "H -1.700 -2.565 -0.579", "H -2.450 -0.745 0.025", "H -0.909 -0.150 -2.488", "H 0.609 -0.242 -2.158", "H -3.078 0.888 -2.339", "H -2.689 0.826 -0.376"], "the products' complex": ["Ge 1.370 -0.888 -2.562", "Ge 1.020 -1.839 -0.343", "Ge -1.042 -3.107 -0.030", "Ge 1.910 -0.344 2.401", "O 0.914 -0.419 0.858", "O 1.457 2.070 -0.416", "Cl -1.235 3.404 -1.564", "O -2.290 0.495 -1.303", "O -1.479 0.378 1.126", "O -1.461 2.926 1.514", "H 0.216 0.060 -2.931", "H 1.401 -2.050 -3.576", "H 2.704 -0.122 -2.633", "H 2.256 -2.628 0.151", "H -0.863 -4.525 -0.608", "H -1.362 -3.212 1.474", "H -2.218 -2.423 -0.750", "H 1.296 0.830 3.173", "H 3.361 -0.095 1.968", "H 1.735 -1.694 3.111", "H -0.498 0.051 1.060", "H 1.215 1.209 -0.017", "H 0.621 2.429 -0.780", "H -1.836 0.356 0.162", "H -1.978 1.411 -1.515", "H -1.449 1.372 1.369", "H -1.738 -0.091 -1.847", "H -1.384 3.211 0.569", "H -0.644 3.236 1.937"]}, "run_times": ["search by a learned potential (OrbMol-v2) plus a model of solvation, 3 runs (29 atoms): 293 to 797 s each on 32 vCPUs (AMD EPYC).", "convergence of saddles, with the descents to their ends, by B3LYP-D4 in C-PCM water, in PySCF, 2 runs (29 atoms): 961 to 2,484 s each on 16 vCPUs (AMD EPYC, Intel Xeon).", "relaxation of the lowest candidates by B3LYP-D4 in C-PCM water, in PySCF, 3 runs (29 atoms): 677 to 829 s each on 16 vCPUs (AMD EPYC).", "vibrations by B3LYP-D4 in C-PCM water, in PySCF, 3 runs (29 atoms): 852 to 1,312 s each on 32 vCPUs (AMD EPYC).", "def2-TZVPD single points in PySCF, in four functionals in SMD water, and in ωB97M-V also in C-PCM and a vacuum, 5 runs (29 atoms): 746 to 1,041 s each on 8 vCPUs (AMD EPYC, Intel Xeon).", "search by a learned potential (OrbMol-v2) plus a model of solvation, 5 runs (14 to 15 atoms): 23 to 351 s each on 16 vCPUs (AMD EPYC, Intel Xeon).", "relaxation of the lowest candidates by B3LYP-D4 in C-PCM water, in PySCF, 2 runs (14 to 15 atoms): 34 to 192 s each on 8 vCPUs (AMD EPYC, Intel Xeon).", "vibrations by B3LYP-D4 in C-PCM water, in PySCF, 2 runs (14 to 15 atoms): 192 to 235 s each on 16 vCPUs (AMD EPYC, Intel Xeon).", "relaxation of the lowest candidates by B3LYP-D4 in C-PCM water, in PySCF, 4 runs (3 to 15 atoms): 17 to 277 s each on 4 vCPUs (AMD EPYC, Intel Xeon).", "vibrations by B3LYP-D4 in C-PCM water, in PySCF, 4 runs (3 to 15 atoms): 7 to 371 s each on 4 vCPUs (AMD EPYC, Intel Xeon).", "def2-TZVPD single points in PySCF, in four functionals in SMD water, and in ωB97M-V also in C-PCM and a vacuum, 6 runs (3 to 15 atoms): 18 to 281 s each on 4 vCPUs (AMD EPYC, Intel Xeon).", "search by a learned potential (OrbMol-v2) plus a model of solvation, 2 runs (3 to 4 atoms): 10 to 60 s each on 4 vCPUs (AMD EPYC)."]}